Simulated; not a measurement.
{"formula": "Cs5Cu3I2Cl6", "space_group": "Cmcm", "property": "Bader charges", "method": {"name": "r²SCAN+rVV10, with Bader's analysis of the density", "program": "our DFT code", "known_error": "In our tests on over 100 crystals, our DFT code's and VASP's mean charges of an element differed by 0.01 e in the median, and by about 0.3 e at most, in perchlorates, where our DFT code's match a calculation with all the electrons."}, "notes": ["A Bader charge is not an oxidation state: in a salt it's usually smaller, and in an alloy it also counts how the atoms share the space.", "Our own script averages the atoms' charges, and gives any maximum of the density on a bond between two like atoms of a non-metal or metalloid to those atoms.", "The values leave out spin–orbit coupling.", "The remaining notes are on the crystal's structure and ground state.", "r²SCAN+rVV10 puts Cu's and Ag's filled d levels too high, so such a compound's gap is typically 1 to 2 eV too narrow, and can close."], "structure": {"cell": {"a": 16.651, "b": 9.073, "c": 13.749}, "sites": [["Cs", "4c", 0, 0.1883, 0.25], ["Cs", "8e", 0.3491, 0, 0], ["Cs", "8g", 0.2, 0.8475, 0.25], ["Cu", "4c", 0, 0.6438, 0.25], ["Cu", "8e", 0.1028, 0, 0], ["I", "8f", 0, 0.1834, 0.5913], ["Cl", "8g", 0.114, 0.5075, 0.25], ["Cl", "16h", 0.1742, 0.1475, 0.1013]], "relaxed_in": "r²SCAN+rVV10", "starting_structure": "a measured one from the Crystallography Open Database"}, "values": {"mean_charges_e": {"Cs": 0.85, "Cu": 0.5, "I": -0.57, "Cl": -0.77}, "mean_basin_volumes_Å3": {"Cs": 37.3, "Cu": 15.5, "I": 43.8, "Cl": 32.3}}, "ground_state": {"method": "r²SCAN+rVV10", "program": "our DFT code", "energy_above_hull_meV_per_atom": 0, "magnetic_order": "none"}, "run_times": {"this_property": ["Our DFT code, r²SCAN+rVV10 single point with Bader charges (32 atoms, 48 k-points): 46 s on 16 vCPUs (AMD EPYC)."]}}